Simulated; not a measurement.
{"formula": "C16H15N3O", "space_group": "P-1", "property": "refractive index and optical absorption", "method": {"name": "r²SCAN+rVV10 by independent particles, moved to HSE06's gap, without excitons, local fields, phonons or spin–orbit coupling", "program": "dft", "known_error": "In our tests on three crystals of molecules or rare-gas atoms the refractive index was 6 to 9% too high, partly because their relaxed cells are denser than the measured ones."}, "notes": ["Local fields, which are strong in a molecule or a molecular ion, would lower the index most along its bonds, and can halve the birefringence, though they hardly changed a carbonate's.", "The onsets rest on HSE06's gap, which is too narrow in such crystals, and leave out excitons, which lower a real edge and so take back much of that error, or reverse it. In our two tests, that gap lay 0.3 and 0.4 eV above the measured edge of absorption.", "Coordinates of k are in the reciprocal axes of the conventional cell.", "The remaining notes are on the crystal's structure and ground state.", "In a crystal of molecules, the gap in r²SCAN+rVV10 was typically 35 to 45% narrower than by G₀W₀ in our tests."], "structure": {"cell": {"a": 8.2, "b": 9.401, "c": 9.551, "alpha": 80.41, "beta": 66.36, "gamma": 74.91}, "sites": [["C", "2i", 0.0022, 0.1478, 0.3615], ["C", "2i", 0.0168, 0.2639, 0.7953], ["C", "2i", 0.0465, 0.7085, 0.692], ["C", "2i", 0.159, 0.1322, 0.8047], ["C", "2i", 0.1803, 0.0883, 0.9445], ["C", "2i", 0.1953, 0.1126, 0.3136], ["C", "2i", 0.2581, 0.2365, 0.2328], ["C", "2i", 0.2682, 0.0487, 0.6788], ["C", "2i", 0.3071, 0.9614, 0.9577], ["C", "2i", 0.3738, 0.4637, 0.3457], ["C", "2i", 0.3922, 0.9213, 0.6933], ["C", "2i", 0.3868, 0.4313, 0.7947], ["C", "2i", 0.4132, 0.8763, 0.8328], ["C", "2i", 0.4482, 0.2626, 0.1536], ["C", "2i", 0.4634, 0.5767, 0.3405], ["C", "2i", 0.4716, 0.3919, 0.2119], ["H", "2i", 0.0079, 0.2067, 0.5979], ["H", "2i", 0.09, 0.9239, 0.5745], ["H", "2i", 0.0947, 0.1523, 0.0428], ["H", "2i", 0.1101, 0.448, 0.1798], ["H", "2i", 0.1443, 0.6356, 0.3234], ["H", "2i", 0.1776, 0.6397, 0.6834], ["H", "2i", 0.2574, 0.0832, 0.5682], ["H", "2i", 0.2802, 0.0077, 0.3311], ["H", "2i", 0.2543, 0.4353, 0.4376], ["H", "2i", 0.278, 0.5829, 0.9669], ["H", "2i", 0.2817, 0.3682, 0.843], ["H", "2i", 0.3227, 0.9277, 0.0668], ["H", "2i", 0.4239, 0.6533, 0.4267], ["H", "2i", 0.4731, 0.8547, 0.5961], ["H", "2i", 0.4744, 0.2882, 0.0309], ["O", "2i", 0.0506, 0.6441, 0.1055], ["N", "2i", 0.0373, 0.7189, 0.3226], ["N", "2i", 0.1093, 0.3434, 0.2306], ["N", "2i", 0.3841, 0.5432, 0.8711]], "relaxed_in": "r²SCAN+rVV10", "starting_structure": "a measured one from the Crystallography Open Database"}, "values": {"refractive_index_at_long_wavelengths": 1.77, "electronic_permittivity": 3.13, "refractive_index_at_589_nm": 1.82, "refractive_index_at_589_nm_by_polarisation": {"at 31° from a": 1.72, "at 17° from c": 1.8, "at 45° from b": 1.92}, "birefringence_at_long_wavelengths": 0.171, "birefringence_at_589_nm": 0.199, "abbe_number": 22, "onset_of_direct_absorption_at_1_per_μm_eV": 3.54, "onset_above_band_gap_eV": 0.05, "onset_of_direct_absorption_at_10_per_μm_eV": 4.83, "direct_absorption_at_589_nm_per_μm": 0, "efficiency_of_an_ideal_solar_cell_0.5_μm_thick_by_direct_absorption_percent": 1.0}, "ground_state": {"method": "r²SCAN+rVV10", "program": "dft", "energy_above_hull_meV_per_atom": 170, "magnetic_order": "none"}, "notes_on_the_results": {"notes": ["Every transition is moved up by 0.77 eV, which makes the least direct gap 3.51 eV, as in HSE06. That is also its band gap, to within 0.02 eV.", "The transition across r²SCAN+rVV10's least direct gap, at the zone-boundary point k = (0.5, 0.5, 0), is forbidden or nearly so: its Kane energy 2|p|²/m is under 0.01 eV. The first transition at that point whose mean Kane energy is 1 eV or more lies 1.75 eV higher.", "Some polarisation reaches 1 per μm at 3.52 eV, and at 3.76 eV all of them do, a spread of 0.24 eV. The first polarisation lies at 29° from b and the last at 56° from a, 86° apart.", "Up to 11 eV, the mean ε₂, smoothed by 0.1 eV, has 5 peaks, of which the lowest in energy and the most prominent are 0.44 at 3.8 eV, 3.1 at 5.2 eV, 4.5 at 5.9 eV and 3.5 at 6.9 eV."]}, "run_times": {"this_property": ["HSE06 single point with band energies (70 atoms, 18 k-points, bands at 6 k-points): 27 s on 32 vCPUs (AMD EPYC).", "r²SCAN+rVV10 single point with independent-particle optics (70 atoms, 36 k-points, 262 bands, k·p interpolation between the k-points): 42 s on 16 vCPUs (AMD EPYC).", "r²SCAN+rVV10 single point with independent-particle optics (70 atoms, 36 k-points, 1 k-point for the optics, 96 empty bands): 25 s on 16 vCPUs (AMD EPYC).", "Together these used 32 vCPU-minutes."]}}